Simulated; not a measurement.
{"formula": "URu2Si2", "space_group": "I4/mmm", "property": "a calculation that gave no result", "of": "the optical frequencies, with the atoms that move in each", "method": {"name": "lattice dynamics at Γ, starting from the crystal as relaxed in BEEF-vdW", "program": "VASP 6.6.1", "in_general": "The harmonic frequencies at the zone centre of the primitive cell are calculated in the ground state's own method and magnetic order, for a metal or an insulator. They leave out the longitudinal shift, anharmonicity and the rest of the zone, so they can't show that a crystal is stable. Against 15 or more crystals' measurements, r²SCAN's and HSE06's highest frequency was typically 2 or 3% off, more if soft. Our DFT code gives the force constants, or VASP the forces on displaced atoms, from which our own scripts take them. The scripts impose the crystal's symmetry and the acoustic sum rule, and find the modes."}, "notes": ["Its times may leave out other runs that it had begun."], "structure": {"cell": {"a": 4.174, "c": 9.592}, "sites": [["U", "2a", 0, 0, 0], ["Ru", "4d", 0, 0.5, 0.25], ["Si", "4e", 0, 0, 0.3729]], "relaxed_in": "BEEF-vdW", "starting_structure": "a measured one from the Crystallography Open Database"}, "notes_on_the_results": {"notes": ["It was stopped before it finished."]}, "run_times": {"this_calculation": ["VASP, BEEF-vdW forces in one displaced cell for Γ phonons, 10 runs (20 atoms, 288 k-points, spin-polarised): 60 min to 3.7 h each on 16 vCPUs, summing to 20 h.", "VASP, BEEF-vdW forces in one displaced cell for Γ phonons, unfinished (20 atoms, 288 k-points, spin-polarised): 4.0 h on 16 vCPUs (AMD EPYC).", "Together these used 390 vCPU-hours."]}}